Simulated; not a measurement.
{"formula": "Cs6RaBr8", "space_group": "R-3", "property": "electric field gradients and quadrupole couplings", "method": {"name": "r²SCAN+rVV10", "program": "dft", "known_error": "In our tests on 74 crystals, 83 quadrupole couplings of various elements lay typically 10% from the measured ones, and within 25% four times in five, though small ones can be far off."}, "notes": ["The gradients are for atoms at rest. Vzz is the tensor's principal value of largest size. A coupling is the size of eQVzz/h, for the isotope's tabulated quadrupole moment Q (Stone, IAEA, INDC(NDS)-0833, 2021). A site's number counts its element's sites in the structure's order.", "We haven't compared a gradient at Ra with measurement, so the known error doesn't cover it.", "The values leave out spin–orbit coupling.", "The remaining notes are on the crystal's structure and ground state.", "Nearly all the compounds of Ra from which the hull is built are copies of like elements' compounds, so a missing competing phase is likelier than usual.", "The gap of a halide in r²SCAN+rVV10 is typically 25 to 35% too narrow, by our tests.", "With spin–orbit coupling a gap in r²SCAN+rVV10 is usually too narrow, so it needn't be nearer the real one than the gap without."], "caution": "Some of these results are doubtful; see the notes after them.", "structure": {"cell": {"a": 10.534, "c": 21.158}, "sites": [["Cs", "18f", 0.0137, 0.4049, 0.92], ["Ra", "3a", 0, 0, 0], ["Br", "6c", 0, 0, 0.3407], ["Br", "18f", 0.0074, 0.2613, 0.0859]], "relaxed_in": "r²SCAN+rVV10", "starting_structure": "a guess, made by putting other elements into another crystal's structure, with its cell estimated from like compounds, by learned potentials and a fit to DFT's volumes"}, "values": {"sites": {"Cs": {"Vzz_1e21_V_per_m2": -2.54, "asymmetry": 0.95, "isotope": "133Cs", "quadrupole_coupling_size_MHz": 0.211, "highest_NQR_line_MHz": 0.041}, "Ra": {"Vzz_1e21_V_per_m2": 0.99, "asymmetry": 0.0}, "Br1": {"Vzz_1e21_V_per_m2": 0.7, "asymmetry": 0.0, "Vzz_axis": "along c", "isotope": "79Br", "quadrupole_coupling_size_MHz": 5.25, "highest_NQR_line_MHz": 2.62}, "Br2": {"Vzz_1e21_V_per_m2": 2.54, "asymmetry": 0.65, "Vzz_axis": "towards a neighbouring Ra", "isotope": "79Br", "quadrupole_coupling_size_MHz": 18.9, "highest_NQR_line_MHz": 10.1}}}, "ground_state": {"method": "r²SCAN+rVV10", "program": "dft", "energy_above_hull_meV_per_atom": 60, "magnetic_order": "none"}, "notes_on_the_results": {"notes": ["By Löwdin's projections, Br1's p orbital along the axis of Vzz holds 1.84 electrons, and the two across it 1.81 each on average; Br2's p orbital along the axis of Vzz holds 1.79 electrons, and the two across it 1.82 each on average. These counts move charge from anions to cations, so they compare only between sites with like neighbours, and to about 0.03 electron. In our tests an imbalance of under 0.2 electron followed the gradient poorly.", "Where the asymmetry is near 1, Vzz's sign and axis say little."]}, "run_times": {"this_property": ["r²SCAN+rVV10 single point with electric field gradients (15 atoms, 4×4×4 k-mesh): 15 s on 16 vCPUs (Intel Xeon).", "r²SCAN+rVV10 single point (15 atoms, 4×4×4 k-mesh): 21 s on 16 vCPUs (Intel Xeon).", "Together these used 9.6 vCPU-minutes."]}}